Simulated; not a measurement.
{"formula": "MoCrRh2", "space_group": "I4/mmm", "property": "altermagnetism and spin splitting", "method": {"name": "r²SCAN", "program": "dft", "known_error": "Its classing of a given order agreed with a second analysis for all 137 antiferromagnets in our tests, so it is as sure as the calculated order and structure."}, "notes": ["The remaining notes are on the crystal's structure and ground state.", "r²SCAN puts the magnetic metals Cr, Fe and Co too low in energy beside many of their compounds, so one that has been made can seem unstable, most of all where that element is among its competing phases.", "r²SCAN can give a metal moments that are too large, or that the real one lacks, and can choose the wrong order."], "values": {"is_altermagnet": false, "largest_spin_moment_within_a_sphere_μB": 2.52}, "structure": {"cell": {"a": 3.835, "c": 7.577}, "sites": [["Mo", "2a", 0, 0, 0], ["Cr", "2b", 0, 0, 0.5], ["Rh", "4d", 0, 0.5, 0.25]], "relaxed_in": "r²SCAN", "starting_structure": "a calculated one from the Alexandria database"}, "ground_state": {"method": "r²SCAN", "program": "dft", "energy_above_hull_meV_per_atom": 80, "magnetic_order": "antiferromagnetic"}, "notes_on_the_results": {"notes": ["In the calculated order, spins are parallel out to 3.84 Å, and opposed in all of the Cr–Cr pairs at 4.66 Å and in none at 5.42 Å. The real crystal's pattern can be another.", "It isn't an altermagnet, since a translation takes one spin's atoms to the other's, which makes the two spins' bands the same at every k-point. None of the orders that were searched is one."]}}